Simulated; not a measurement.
{"formula": "La2MnNi4Ge3", "space_group": "P-4m2", "property": "magnetocrystalline anisotropy and orbital moments", "method": {"name": "r²SCAN with spin–orbit coupling, in the projected form, by second variation, summed by tetrahedra", "program": "dft", "known_error": "On 20 ferromagnetic metals in our tests, given their measured structures and orders, it had the measured easy direction for 16 and the anisotropy constant within a factor of two for 10, but another order can reverse its sign. r²SCAN has no unique form for spins that can tilt. On 60 random magnets with small cells, in the DFT code but with smearing, older PAW data and coarser k-meshes, the spin–orbit part in its multicollinear form, which we trust less, differed from the projected form's by a median of 21%, and had the other sign for 6. In the projected form, second variation came within 10% of self-consistent runs for 56 of the 58 of those that had both."}, "notes": ["In the calculated order, spins are opposed in all of the Mn–Mn pairs at 4.18 Å and in none at 5.91 Å. The real crystal's pattern can be another.", "The anisotropy is for 0 K, and includes the dipolar energy. We haven't tested the orbital moments against measurements.", "The remaining notes are on the crystal's structure and ground state.", "r²SCAN can give a metal moments that are too large, or that the real one lacks, and can choose the wrong order."], "values": {"anisotropy_constant_MJ_per_m3": 0.1, "anisotropy_energy_meV_per_magnetic_atom": 0.11, "easy_axis": "c", "direction_is_clear_of_the_k_point_error": true, "orbital_moments_μB": {"spins along c": {"Mn": 0.011}, "spins along a": {"Mn": 0.012}}}, "structure": {"cell": {"a": 4.181, "c": 9.784}, "sites": [["La", "2g", 0, 0.5, 0.2553], ["Mn", "1a", 0, 0, 0], ["Ni", "1c", 0.5, 0.5, 0.5], ["Ni", "1d", 0, 0, 0.5], ["Ni", "2g", 0, 0.5, 0.8716], ["Ge", "1b", 0.5, 0.5, 0], ["Ge", "2g", 0, 0.5, 0.6233]], "relaxed_in": "r²SCAN", "starting_structure": "a calculated one from the Alexandria database"}, "ground_state": {"method": "r²SCAN", "program": "dft", "energy_above_hull_meV_per_atom": 32, "magnetic_order": "antiferromagnetic"}, "notes_on_the_results": {"notes": ["Spin–orbit coupling is added to the collinear state by second variation. In r²SCAN the spin moments within atomic spheres are Mn ±3.74 μB.", "The easy axis is c. Spins at right angles to it, along a, cost 0.109 meV per magnetic atom more, so K = 0.102 MJ/m³, to within about 0.005 from the k-points and how they are summed.", "In meV per magnetic atom, the energy along a less that along c is made of +0.085 from spin–orbit coupling in second variation with smearing, +0.008 from removing the smearing and +0.015 from the dipolar fields between the atoms (without a sample's shape). Half the change in each element's spin–orbit energy is La +0.099, Mn +0.018, Ni +0.003, Ge −0.040. That splits what two elements cause together equally between them, and would add up to the first part if second order were exact.", "Orbital moments are means over a site's atoms, projected on orthogonalised (Löwdin) atomic orbitals, in second variation, and positive where parallel to the atom's spin.", "The dipolar part is summed over the spin density of the run without spin–orbit coupling. It leaves out each atom's field on itself, taking an atom to be all the points that lie nearest to it.", "In its projected form, r²SCAN sees the spin density only along the direction that is being tested, so a tilt of the spins away from that direction has no exchange field.", "The finest k-mesh has 1,176 points. The directions' energies are summed on it by tetrahedra, which have no smearing but converge more slowly with the k-mesh. The density, the spin and orbital moments and the elements' shares have a Gaussian smearing of 0.1 eV. The PAW data and the cutoff, of 528 eV, are the defaults of the DFT code."]}, "run_times": {"this_property": ["r²SCAN single point (20 atoms, 147 k-points, spin-polarised): 52 s on 8 vCPUs (Intel Xeon).", "NumPy and SciPy, dipolar sum over the spin density: 13 s on 8 vCPUs (Intel Xeon).", "r²SCAN single point with force-theorem magnetic anisotropy, continued from the converged state (20 atoms, 147 k-points, 1,176-point k-mesh for the non-self-consistent bands, spin-polarised): 7.8 min on 8 vCPUs (Intel Xeon).", "Together these used 71 vCPU-minutes."]}}